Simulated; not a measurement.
{"formula": "NaBaIrH6", "space_group": "F-43m", "property": "electronic permittivity and Born charges", "method": {"name": "HSE06 perturbation theory, with the ions held, on the structure from r²SCAN", "program": "dft", "known_error": "In our tests of HSE06 on 19 crystals without moments, the electronic permittivity was typically 2% from the measured one, and at worst 35% too low."}, "notes": ["The indices and the reflectance, at normal incidence, hold well below the gap and above the vibrations, and the polarisability is by Clausius and Mossotti's relation.", "Tensors have x along a and y in the plane of a and b, and a Born tensor is that of the atom at its site's listed position, with a row for each direction of the field.", "The structure's stability wasn't tested in HSE06.", "The values leave out spin–orbit coupling.", "The remaining notes are on the crystal's structure and ground state.", "The gap in r²SCAN is typically 20 to 30% too narrow, by our tests.", "With spin–orbit coupling a gap in r²SCAN is usually too narrow, so it needn't be nearer the real one than the gap without."], "structure": {"cell": {"a": 7.789}, "sites": [["Na", "4a", 0, 0, 0], ["Ba", "4b", 0.5, 0.5, 0.5], ["Ir", "4c", 0.25, 0.25, 0.25], ["H", "24g", 0.0351, 0.25, 0.25]], "relaxed_in": "r²SCAN", "starting_structure": "a calculated one from the Materials Project"}, "values": {"electronic_permittivity": 3.4, "refractive_index": 1.84, "principal_refractive_indices": [1.843, 1.843, 1.843], "birefringence": 0.0, "reflectance_below_the_gap": 0.088, "electronic_polarisability_Å3_per_formula_unit": 12.5, "electronic_permittivity_tensor": [[3.4, 0, 0], [0, 3.4, 0], [0, 0, 3.4]], "born_charges_e": [{"site": "Na", "mean": 1.1}, {"site": "Ba", "mean": 2.32}, {"site": "Ir", "mean": -1.56}, {"site": "H", "mean": -0.31, "tensor": [[-1.0, 0, 0], [0, 0.04, 0.11], [0, 0.11, 0.04]]}]}, "ground_state": {"method": "r²SCAN", "program": "dft", "energy_above_hull_meV_per_atom": 0, "magnetic_order": "none"}, "run_times": {"this_property": ["HSE06 single point (9 atoms, 3×3×3 k-mesh): 7 s on 16 vCPUs (AMD EPYC).", "HSE06 DFPT permittivity and Born charges with their ground state (9 atoms, 3×3×3 k-mesh, further k-points of its own for the field's response): 11 s on 16 vCPUs (AMD EPYC).", "Together these used 4.8 vCPU-minutes."]}}